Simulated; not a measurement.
{"formula": "HgCd2Se2S", "space_group": "Cmc2_1", "property": "point defect", "of": {"defect": "Ni on Cd's site"}, "method": {"name": "HSE06 supercell at one k-point, with the atoms held where r²SCAN+rVV10 left them after a search in PBEsol, and corrected for its size", "program": "VASP 6.6.1, with our DFT code for the band gap and the permittivities, and pydefect 0.10.1 for the correction", "known_error": "Twelve levels of V to Ni in five semiconductors, none an oxide or halide, lay 0.2 eV too near the valence band on average and up to 0.75."}, "notes": ["Charges from +4 to −2 were calculated, in a supercell of 48 atoms whose images lie 10.2 Å apart. There, at one mean-value k-point, away from Γ, VASP relaxed 34 defect structures with PBEsol, and then, with r²SCAN+rVV10, the best at each charge that the defect held. A relaxation stops, often at its first step in the second functional, once it is predicted to gain under 4 meV more in the first or 8 meV in the second, and that gain is counted. One that runs out of steps may have up to 50 meV left. The size correction (after Kumagai and Oba) uses a static permittivity of 11.9 to 12.7 by axis.", "Where Ni has a partly filled d or f shell, its levels are less sure, since its structures and spins come from semilocal functionals, and a hybrid too can misplace such a shell.", "An electron that might trap itself beside it wasn't sought. Only the nearest neighbours are listed, so longer bonds may be left out.", "The remaining notes are on the crystal's structure and ground state.", "Without spin–orbit coupling, a narrow gap in r²SCAN+rVV10 of a compound of Sb, Te, Hg or Tl can be too wide as well as too narrow."], "structure": {"cell": {"a": 12.792, "b": 7.381, "c": 6.971}, "sites": [["Hg", "4a", 0, 0.1589, 0], ["Cd", "8b", 0.162, 0.328, 0.4823], ["Se", "8b", 0.166, 0.3331, 0.8616], ["S", "4a", 0, 0.1644, 0.3664]], "relaxed_in": "r²SCAN+rVV10", "starting_structure": "a calculated one from the Alexandria database"}, "values": {"host_band_gap_eV": 1.2, "stable_charges": [0], "transition_levels": []}, "ground_state": {"method": "r²SCAN+rVV10", "program": "our DFT code", "energy_above_hull_meV_per_atom": 29, "magnetic_order": "none"}, "notes_on_the_results": {"notes": ["VASP then ran HSE06 on four of the defect's structures and on the perfect cell, with the atoms held. Those are the states that were stable in r²SCAN or might become so, with any other spin that lay lowest in PBEsol but that neither of the two could hold, and the hybrid hasn't tested any other charge. The valence-band top is the perfect cell's highest level, moved by r²SCAN's step from its k-point to the true top, and the gap of 1.2 eV is HSE06's by our DFT code. These values leave out spin–orbit coupling, which narrows the ground state's gap by 0.07 eV.", "The defect is neutral at every Fermi level, with no level found in the gap. No positive state was found to be stable in the gap (though the crossing (+1/0) lies only 0.16 eV inside the valence band). No negative state was found to be stable in the gap (though the crossing (0/−1) lies only 0.46 eV inside the conduction band).", "Counting from the valence-band top, the study from r²SCAN+rVV10's energies, in the same gap, has (+1/0) at 0.27 eV.", "At a charge of 0, with two unpaired electrons and 86% of the atoms' spin on one Ni, it has 1 S at 2.26 Å and 3 Se at 2.41 Å, where Cd had 1 S at 2.53 Å and 3 Se at 2.64 Å.", "In HSE06 some of the charge is in a band at a charge of +4, so that state is left out."]}, "run_times": {"this_property": ["Our DFT code, r²SCAN single point, 2 runs (12 atoms): 11 s (36 k-points) and 65 s (120 k-points) on 4 vCPUs.", "Our DFT code, r²SCAN single point with band energies (12 atoms, 72 k-points, bands at 84 k-points): 24 s on 16 vCPUs (AMD EPYC).", "Our DFT code, r²SCAN single point with band energies, 2 runs (12 atoms, bands at 4 k-points): 29 s (64 k-points) and 42 s (72 k-points) on 4 vCPUs.", "Our DFT code, HSE06 single point (12 atoms, 60 k-points): 2.4 min on 16 vCPUs (AMD EPYC).", "Our DFT code, r²SCAN DFPT Γ-point phonons, permittivity and Born charges with their ground state (12 atoms, 120 k-points, further k-points of its own for the field's response): 3.2 min on 16 vCPUs (AMD EPYC).", "pydefect, finite-size charge corrections, 40 runs: 2 to 3 s each on 4 vCPUs, summing to 81 s.", "Its runs, timed or not, include those on the perfect crystal, and the semilocal search for the defect's structures."]}}